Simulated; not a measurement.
{"formula": "NbIr6Zn5", "space_group": "Cmmm", "property": "Mössbauer parameters", "of": {"nucleus": "193Ir"}, "method": {"name": "r²SCAN", "program": "dft", "known_error": "These runs use's own PAW data, which differ from the ground state's."}, "notes": ["Spin–orbit coupling is left out, which can move the gradients at and beside Ir. In our tests it moved some heavy elements' by next to nothing, and Bi's in Bi₂Se₃ by over half."], "caution": "Some of these results are doubtful; see the notes after them.", "values": {"sites": {"Ir1": {"isomer_shift_mm_per_s": -0.45, "quadrupole_splitting_mm_per_s": 0.75, "Vzz_1e21_V_per_m2": 4.6, "asymmetry": 0.6, "Vzz_axis": "along a"}, "Ir2": {"isomer_shift_mm_per_s": -0.86, "quadrupole_splitting_mm_per_s": 0.68, "Vzz_1e21_V_per_m2": 4.39, "asymmetry": 0.17, "Vzz_axis": "towards a neighbouring Zn"}}, "mean_isomer_shift_mm_per_s": -0.72}, "structure": {"cell": {"a": 4.298, "b": 12.835, "c": 6.073}, "sites": [["Nb", "2a", 0, 0, 0], ["Ir", "4l", 0, 0.5, 0.2554], ["Ir", "8n", 0, 0.1684, 0.2531], ["Zn", "2d", 0, 0, 0.5], ["Zn", "4i", 0, 0.3333, 0], ["Zn", "4j", 0, 0.3347, 0.5]], "relaxed_in": "r²SCAN", "starting_structure": "a calculated one from the Alexandria database"}, "ground_state": {"method": "r²SCAN", "program": "dft", "energy_above_hull_meV_per_atom": 63, "magnetic_order": "none"}, "notes_on_the_results": {"notes": ["The parameters are for atoms at rest. Velocities are for the γ ray of 73 keV. The splitting has the sign of eQVzz, for the ground level's tabulated quadrupole moment Q of +751 mb (Stone, IAEA, INDC(NDS)-0833, 2021). A site's number counts its element's sites in the structure's order.", "At Ir2, a coarser mesh of k-points changes the quadrupole splitting by 0.05 mm/s.", "By Löwdin's projections in the DFT code, Ir1's d orbitals hold 8.28 electrons, and dxy + dx²−y² − (dxz + dyz)/2 − dz² is +0.12, with z along the axis of Vzz; Ir2's d orbitals hold 8.34 electrons, and dxy + dx²−y² − (dxz + dyz)/2 − dz² is +0.12, with z along the axis of Vzz. These counts move charge from anions to cations, so they compare only between sites with like neighbours, and to about 0.03 electron. A positive imbalance makes Vzz more positive, but uneven p orbitals, which aren't counted, often outweigh it.", "The isomer shift is against Ir metal, from the density at the nucleus by a straight line that is fitted to the measured shifts of 7 sites. So few sites make the known error itself unsure, and five of them are complex ions, which we calculated in salts of our own choice."]}, "run_times": {"this_property": ["r²SCAN single point with electric field gradients (12 atoms, 1,050 k-points): 88 s on 4 vCPUs (Intel Xeon).", "r²SCAN single point with electric field gradients on a coarser k-mesh as a check (12 atoms, 540 k-points): 44 s on 4 vCPUs (Intel Xeon).", "r²SCAN single point (12 atoms, 540 k-points): 73 s on 4 vCPUs (Intel Xeon).", "Together these used 14 vCPU-minutes."]}}